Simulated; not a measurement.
{"material": "amorphous Hf₆₅Zr₃₅ oxide", "nominal_atomic_percent": {"Hf": 21.67, "O": 66.67, "Zr": 11.67}, "how_its_cells_were_made": "The learned potential PET-MAD-S 1.6 cooled 6 melts of about 102 atoms (starting temperature 4300 to 4500 K) at 96 to 290 K/ps, with its pressure corrected to DFT's, to 45% of their starting temperature, and then to 300 K in a few ps. VASP, in r²SCAN+rVV10 without spin, then relaxed each glass's atoms and volume at 0 K. Springs kept the hot anions from pairing. So fast a quench leaves more disorder than a real glass has, and the composition may really crystallise or unmix.", "cells": 6, "density": {"method": "The volume that VASP's r²SCAN+rVV10 gave after the learned potential's quench.", "known_error": "It was 4% from the measured density (root mean square) in 45 oxide glasses and dense films.", "g_per_cm3": 7.97}, "thermal_conductivity": {"method": "Calculated by the harmonic theory of Allen and Feldman, in r²SCAN+rVV10 without spin, by our plane-wave PAW DFT code. That relaxed each cell's atoms again at its volume, to 0.003 eV/Å, and found its force constants by perturbation theory, at 500 eV and Γ. They were interpolated to 4×4×4 wavevectors, with the long-ranged forces of the Born charges. A mode's diffusivity sums its couplings to the others by the heat flux, and we gave that sum's delta function a Gaussian's standard deviation of 1.1 meV, which is four spacings of the lower half of the modes. The modes have Bose–Einstein statistics, and the structure is frozen at every temperature. Anharmonicity, the long free paths of sound waves, any electrons' heat and a film's interfaces are left out.", "known_error": "It usually reads low, and it failed its check on films. For about 55 bulk oxide glasses at room temperature, it gave a median 0.8 of the measured value, and 0.65 to 1.1 for eight in ten. About a quarter of those were measured as diffusivities, which we multiplied by our own heat capacities. For 19 oxide and nitride films the median was 0.8 too, but that range was 0.5 to 1.6, and it predicted the changes between one laboratory's films no better than assuming none. In–Zn and In–Ga–Zn oxides read 0.45 to 0.75, and no oxide of Hf or Zr could be checked. Other temperatures are nearly unchecked, and the cold values can be much lower still, as Si₃N₄'s was at 100 K.", "numerical_tests": "In tests on three to fourteen oxide cells each, other k-points, a higher cutoff or HSE06 moved the value at 300 K by under 2%. Twice the atoms moved Al₂O₃'s by 2%, and SiO₂'s by −1 ± 8%. VASP's force constants, with our own sum, agreed within 3% in two cells.", "cautions": ["Some of these results are doubtful; see the notes after them."], "at_300_k_w_per_m_k": 0.874, "its_standard_error_over_the_cells": 0.02, "by_cell_at_300_k_w_per_m_k": {"1": 0.903, "2": 0.905, "3": 0.911, "4": 0.809, "5": 0.825, "6": 0.889}, "thermal_diffusivity_at_300_k_mm2_per_s": 0.347, "by_temperature_w_per_m_k": {"100 K": 0.423, "150 K": 0.59, "200 K": 0.717, "250 K": 0.808, "300 K": 0.874, "400 K": 0.955, "500 K": 1.0, "600 K": 1.03}, "notes_on_the_results": {"cautions": ["In cell 1, some interpolated modes away from Γ are imaginary, and are left out."]}}, "minimum_thermal_conductivity": {"method": "Cahill and Pohl's formula, for comparison, with the speeds of sound from Voigt's averages of VASP's r²SCAN+rVV10 elastic constants. For those a learned potential proposed how the ions follow a strain.", "known_error": "For about 75 oxides and nitrides, the value at 300 K was a median 1.0 times the measured one, and 0.7 to 1.6 for eight in ten. Such cells' Young's moduli average about a fifth under the measured ones, so the speeds are probably a tenth low.", "longitudinal_and_transverse_speeds_km_per_s": [5.0, 2.59], "at_300_k_w_per_m_k": 0.94, "at_high_temperature_w_per_m_k": 1.1}, "thermodynamics": {"method": "Our harmonic sums over the same r²SCAN+rVV10 modes of our DFT code, at constant volume.", "known_error": "They weren't checked against measurements. They leave out anharmonicity, expansion, the glass transition and the configurational entropy.", "heat_capacity_j_per_g_k": {"100 K": 0.13, "150 K": 0.196, "200 K": 0.248, "250 K": 0.287, "300 K": 0.315, "400 K": 0.351, "500 K": 0.372, "600 K": 0.384}, "vibrational_entropy_at_300_k_j_per_k_and_mole_of_atoms": 19.9, "zero_point_energy_mev_per_atom": 67.6}, "vibrations": {"method": "Our sums over the same harmonic r²SCAN+rVV10 modes and Allen–Feldman diffusivities of our DFT code, with the cells pooled. A participation ratio is 1 where all atoms share a mode's energy equally.", "known_error": "They weren't checked against measurements. In four cells of various glasses, VASP's wavenumbers agreed within about 5 cm⁻¹ (root mean square). So small a cell describes the lowest band poorly, and overstates a localised mode's participation ratio.", "columns": ["per cent of the modes", "their mean diffusivity in mm²/s", "per cent of the conductivity at 300 K", "their mean participation ratio at Γ", "per cent of the infrared intensity at Γ, by the Born charges of every cell"], "by_wavenumber_per_cm": {"0 to 50": [1.6, 0.874, 5.4, 0.2, 0.1], "50 to 100": [7.6, 0.499, 14.1, 0.23, 0.8], "100 to 150": [9.8, 0.401, 14.4, 0.27, 1.5], "150 to 200": [8.7, 0.364, 11.4, 0.34, 3.0], "200 to 250": [8.6, 0.306, 9.1, 0.37, 6.8], "250 to 300": [7.5, 0.284, 7.1, 0.37, 10.7], "300 to 350": [7.2, 0.294, 6.6, 0.37, 14.8], "350 to 400": [6.9, 0.313, 6.3, 0.36, 15.1], "400 to 450": [7.3, 0.321, 6.3, 0.35, 13.5], "450 to 500": [7.4, 0.306, 5.6, 0.35, 10.9], "500 to 550": [6.5, 0.287, 4.3, 0.32, 7.3], "550 to 600": [5.7, 0.277, 3.3, 0.29, 5.8], "600 to 650": [3.9, 0.283, 2.1, 0.28, 3.3], "650 to 700": [3.1, 0.308, 1.6, 0.28, 1.9], "700 to 750": [3.7, 0.278, 1.6, 0.25, 1.9], "750 to 800": [2.6, 0.178, 0.6, 0.16, 1.1], "800 to 850": [1.3, 0.082, 0.1, 0.06, 1.1], "850 to 900": [0.4, 0.09, 0.0, 0.04, 0.3]}}, "dielectric_response": {"method": "Perturbation theory in r²SCAN+rVV10 by our DFT code, on a shifted 2×2×2 mesh, with the ions' part from the harmonic modes at Γ. One soft mode can dominate that part in a cell, so these are medians over every cell.", "known_error": "These weren't themselves checked against measurements. In 356 oxide cells both constants were a median 2% above those of a method in VASP, whose static constant erred by about 25% against measured oxides. That one was 1.6 to 1.8 times too high for five of nine films with much La or Zr, and only 0.4 to 0.6 of the four highest measured constants, those of Nb₂O₅, SrTa₂O₆, LaLuO₃ and a bismuth borate.", "electronic_dielectric_constant": 4.51, "static_dielectric_constant": 21.8, "mean_born_charges_e": {"Hf": 5.03, "O": -2.53, "Zr": 5.14}}, "notes_on_the_results": {"remarks": ["1 of the 6 melts showed Bragg peaks at first, and ended amorphous only when cooled again, faster."]}, "run_times": ["r²SCAN+rVV10 relaxation, perturbation theory with a field and Allen–Feldman sums in our DFT code, 6 runs (99 to 102 atoms): 587 to 898 s each on 16 vCPUs (AMD EPYC)."]}